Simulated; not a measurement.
{"formula": "Na3Ca(BO3)2", "space_group": "P-3m1", "property": "relaxed structure and formation energy", "method": {"name": "r²SCAN", "program": "dft", "known_error": "On oxides and halides in our tests, it missed measured formation enthalpies by 0.07 eV per atom and volumes by 1% on average. Its competing phases and elements may have used any of our builds. Put on one zero, their energies agreed within 0.13 meV per atom in nine of ten, but about one magnetic run in fifty ended in another state."}, "notes": ["A learned potential took the relaxation's first steps, and DFT finished it. No distortion of lower symmetry was looked for, except any that an order of spins or orbitals brings, so the crystal may be unstable against one.", "The hull is built from a list of measured and predicted phases of these elements, in the same method. Most of those were relaxed by a learned potential and then loosely by DFT, which in a few left the potential's cell as it was.", "The states at the Fermi level are averaged over about 0.1 eV.", "A label such as Na1 counts that element's sites, in the structure's order.", "The formation energy is relative to bcc Na, fcc Ca, α-rhombohedral B and O₂ molecules.", "Our list of phases has no other structure of this formula, so none was compared.", "r²SCAN can give a metal moments that are too large, or that the real one lacks, and can choose the wrong order."], "caution": "Some of these results are doubtful; see the notes after them.", "values": {"formation_energy_eV_per_atom": -2.344, "energy_above_hull_meV_per_atom": 82, "cohesive_energy_eV_per_atom": 5.24, "band_gap_eV": 0.0, "states_at_fermi_level_per_eV_per_atom": 0.32, "unenhanced_sommerfeld_coefficient_mJ_per_K2_per_mol_of_atoms": 0.75, "density_g_per_cm3": 2.45, "volume_Å3_per_atom": 12.81, "magnetic_order": "ferromagnetic", "kind_of_order_is_decided_in_this_method": false, "net_moment_μB_per_formula_unit": 1.0, "dimensions_of_bonding": 3, "is_polar": false, "nearest_neighbours_Å": {"B–O": 1.36, "Ca–O": 2.31, "Na–O": 2.33}, "neighbours": {"Na1": "6 O at 2.33 Å [NaO₆ octahedron, angles 79 to 101°]", "Na2": "9 O (6 at 2.68 and 3 at 3.20 Å) [3 more O at 3.61 Å]", "Ca": "6 O at 2.31 Å [CaO₆ octahedron, angles 80 to 100°]", "B": "3 O at 1.36 Å", "O": "1 B at 1.36 Å, 1 Ca at 2.31 Å and 4 Na (1 at 2.33, 2 at 2.68 and 1 at 3.20 Å)"}, "shortest_distances_of_other_pairs_Å": {"Na–B": 2.92, "Na–Ca": 3.12, "Na–Na": 3.35}, "lowest_mixture_of_other_formulas": [{"formula": "NaCaBO3", "space_group": "Pc", "share_of_atoms": 0.5, "formation_energy_eV_per_atom": -2.776, "structure_is_from": "the Materials Project"}, {"formula": "Na4B2O5", "space_group": "C2/c", "share_of_atoms": 0.458, "formation_energy_eV_per_atom": -2.263, "structure_is_from": "the Materials Project"}, {"formula": "O2", "space_group": "C2/m", "share_of_atoms": 0.042, "formation_energy_eV_per_atom": -0.028, "structure_is_from": "the Materials Project"}], "energy_above_that_mixture_meV_per_atom": 82}, "structure": {"cell": {"a": 5.333, "c": 6.242}, "sites": [["Na", "1a", 0, 0, 0], ["Na", "2d", "1/3", "2/3", 0.2117], ["Ca", "1b", 0, 0, 0.5], ["B", "2d", "1/3", "2/3", 0.7444], ["O", "6i", 0.1856, 0.8144, 0.7475]], "relaxed_in": "r²SCAN", "before_relaxation": {"source": "a calculated one from the Alexandria database", "space_group": "P-3m1", "cell": {"a": 5.389, "c": 6.36}, "sites": [["Na", "1a", 0, 0, 0], ["Na", "2d", "1/3", "2/3", 0.2167], ["Ca", "1b", 0, 0, 0.5], ["B", "2d", "1/3", "2/3", 0.7425], ["O", "6i", 0.1859, 0.8141, 0.745]]}}, "notes_on_the_results": {"notes": ["Through its 6 O, Na1 shares faces with 6 Na and 2 Ca, and corners with 6 B. Through its 9 O, Na2 shares faces with 6 Na and 1 B, edges with 3 Ca and 3 B, and corners with 6 Na and 3 Ca. Through its 6 O, Ca shares faces with 2 Na, edges with 6 Na, and corners with 6 Na and 6 B. Through its 3 O, B shares a face with 1 Na, edges with 3 Na, and corners with 3 Na and 3 Ca.", "The magnetic order is undecided, since a rougher run with opposed spins, which are slight within the atomic spheres, ended near or below parallel spins and wasn't followed up.", "Its Fermi level lies about 0.5 eV below a gap of about 3.1 eV, with 1 hole between them for every 12 atoms. The crystal's carriers and moments are those of holes in its anions' p bands. A functional without exact exchange spreads such holes too far, and so can a hybrid on the same symmetric structure. A real crystal would probably trap them, on single anions or in bonds between two, and not be a magnetic metal."]}, "run_times": {"relaxation_and_ground_state": ["The learned potential PET-MAD, first guess at the structure, which DFT may not use (12 atoms): 12 s on 4 vCPUs (AMD EPYC).", "r²SCAN single point, 7 runs (12 atoms): from 7 s (243 k-points, light settings) to 21 s (243 k-points, spin-polarised, light settings) on 4 vCPUs (Intel Xeon), summing to 86 s.", "r²SCAN single point, 5 runs (spin-polarised): from 6 s (12 atoms, 243 k-points, light settings) to 17 s (12 atoms, 800 k-points) on 16 vCPUs (Intel Xeon), summing to 53 s.", "r²SCAN relaxation (12 atoms, 288 k-points, spin-polarised, 6 steps): 12 s on 16 vCPUs (Intel Xeon).", "r²SCAN single point with band energies, 2 runs (12 atoms, 800 k-points, spin-polarised): 12 s (bands at 3 k-points) and 17 s (bands at 189 k-points) on 16 vCPUs (Intel Xeon).", "Together these used 32 vCPU-minutes."]}}